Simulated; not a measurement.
{"formula": "Pt2Ga", "space_group": "Pmma", "property": "plasma frequency and Fermi velocity", "method": {"name": "r²SCAN", "program": "The DFT code and BoltzTraP2 26.3.1", "known_error": "In our tests on 28 metals, its plasma frequencies missed the measured ones by 13% in the median and were mostly too high, most of all in the magnets Fe and FeSn, at 1.7 and 2.6 times the measured."}, "notes": ["BoltzTraP2 interpolated the bands from 728 irreducible k-points. The sums over the Fermi surface are at 300 K, without spin–orbit coupling. The plasma frequency is Drude's, unscreened. All electrons are taken to have one mean free path λ, which isn't calculated. Correlations that make electrons heavier are left out."], "values": {"plasma_frequency_eV": 1.86, "rms_fermi_velocity_1e5_m_per_s": 3.66, "resistivity_times_mean_free_path_1e-16_ohm_m2": 56.0, "lowest_plasma_frequency_eV": 1.6, "highest_plasma_frequency_eV": 2.12, "resistivity_times_mean_free_path_along_best_axis_1e-16_ohm_m2": 41.0, "resistivity_times_mean_free_path_along_worst_axis_1e-16_ohm_m2": 78.6}, "structure": {"cell": {"a": 16.548, "b": 3.922, "c": 5.519}, "sites": [["Pt", "2a", 0, 0, 0], ["Pt", "2f", 0.25, 0.5, 0.2354], ["Pt", "4i", 0.155, 0, 0.4483], ["Pt", "4i", 0.1682, 0, 0.9417], ["Pt", "4j", 0.0687, 0.5, 0.7049], ["Ga", "2c", 0, 0, 0.5], ["Ga", "2f", 0.25, 0.5, 0.7065], ["Ga", "4j", 0.0933, 0.5, 0.1829]], "relaxed_in": "r²SCAN", "starting_structure": "a measured one from the Crystallography Open Database"}, "ground_state": {"method": "r²SCAN", "program": "dft", "energy_above_hull_meV_per_atom": 0, "magnetic_order": "none"}, "notes_on_the_results": {"notes": ["The plasma frequency is 2.12 eV along b, 1.82 along a and 1.60 along c, with a root mean square of 1.86. On their own k-mesh, these sums have 0.15 states per eV and atom at the Fermi level.", "The resistivity times λ is 41.0 × 10⁻¹⁶ Ω m² along b, 60.6 along a and 78.6 along c, with a harmonic mean of 56.0.", "The remaining notes are on the crystal's structure and ground state.", "Spin–orbit coupling takes the ground state's density of states at the Fermi level from 0.15 to 0.19 per eV per atom."]}, "run_times": {"this_property": ["r²SCAN single point with band energies, 8 runs (24 atoms, 120 k-points): from 21 s (bands at 52 k-points) to 78 s (bands at 320 k-points) on 16 vCPUs (AMD EPYC), summing to 7.6 min.", "BoltzTraP2, band interpolation and Boltzmann transport, 4 runs (24 atoms, 8 bands): from 3 s (52 irreducible k-points) to 4 s (728 irreducible k-points) on 4 vCPUs (Intel Xeon), summing to 15 s.", "Together these used 2.0 vCPU-hours."]}}